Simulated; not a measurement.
{"formula": "HoNi2B2", "space_group": "C2/c", "property": "optical response and colour of a metal", "method": {"name": "r²SCAN", "program": "our DFT code", "known_error": "In our tests on 21 metals, its reflectance near 633 nm missed the measured one by 4 percentage points in the median, but by 19 to 28 in copper, TiN and AuAl₂, and in an earlier test by 38 in VN."}, "notes": ["The spectrum is that of independent particles, without local fields or spin–orbit coupling. The free electrons' damping isn't calculated, but taken as 0.1 eV. The transitions between bands are smeared by 0.1 eV, and their lifetimes, which would smooth peaks and dips, are left out.", "A reflectance is a flat surface's at normal incidence, and the colour is that of its mirror reflection in daylight. They and ε are means over polarisations. The film is free-standing and has that mean ε, and the sunlight is AM1.5G. The sphere is far smaller than the wavelength, and a value for a range is a mean over photon energy.", "The 4f electrons of Ho are held in the core, so every transition from or to them is missing.", "The lowest plasmon is taken as the first energy at which ε₁ rises through zero with an ε₂ under 2, or under 5 if that zero is sharp. The strongest peak of energy loss can lie far higher. Over 8 eV ε₁ often grazes zero, so the plasmon can be many eV wide, and another zero could have counted. Its energy hasn't been tested against measurement.", "The remaining notes are on the crystal's structure and ground state.", "Ho is calculated as trivalent, with its 4f electrons held in the core, so their moment and levels are left out. Its PAW file is pslibrary's, regenerated with an added f projector that was set by agreement with VASP."], "structure": {"cell": {"a": 8.342, "b": 5.22, "c": 6.802, "beta": 126.89}, "sites": [["Ho", "4e", 0, 0.1194, 0.25], ["Ni", "8f", 0.1258, 0.4052, 0.7003], ["B", "8f", 0.1703, 0.3261, 0.0253]], "relaxed_in": "r²SCAN", "starting_structure": "a calculated one from the Materials Project"}, "values": {"unscreened_plasma_energy_of_free_electrons_eV": 3.5, "least_unscreened_plasma_energy_over_polarisations_eV": 2.67, "polarisation_of_plasmon_and_onset": "in the direction in which the crystal conducts best", "lowest_plasmon_eV": 17.01, "interband_onset_eV": null, "reflectance_percent": {"450 nm": 45, "550 nm": 52, "633 nm": 51, "650 nm": 53}, "permittivity_at_633_nm": {"ε1": -0.92, "ε2": 15}, "interband_ε2": {"0.5 eV": 57, "0.75 eV": 42, "1 eV": 32, "1.25 eV": 22, "1.5 eV": 22, "2 eV": 15, "3 eV": 11, "5 eV": 6.3}, "plasmonic_quality_−ε1/ε2_at_633_nm": 0.06, "colour_CIELAB": {"L*": 76, "a*": -2, "b*": 6, "C*": 6}, "sunlight_absorbed_by_an_opaque_piece_percent": 44, "daylight_through_a_10_nm_film_percent": 29, "width_of_hyperbolic_range_eV": 0.0, "absorption_of_a_small_sphere_in_water_um2_per_um3": {"400 to 700 nm": 19, "700 to 1350 nm": 6.1}, "mean_interband_ε2_from_800_to_2500_nm": 33}, "ground_state": {"method": "r²SCAN", "program": "our DFT code", "energy_above_hull_meV_per_atom": 0, "magnetic_order_without_4f_moments": "none"}, "notes_on_the_results": {"notes": ["The free electrons' plasma energy is 3.50 eV (4.0 along b, 3.6 at 16° from a and 2.7 at 53° from c). The plasmon is given for light polarised in the direction in which the crystal conducts best. That polarisation's ε₁ first rises through zero at 2.51 eV, but with an ε₂ of 10 that is too damped to count as a plasmon. The lowest zero that is sharp, or has little loss, is the plasmon at 17.01 eV.", "For light polarised in the direction in which the crystal conducts best, the ε₂ of the transitions between bands is already over 1 at 0.3 eV, the lowest energy that is looked at, so no onset is given. A clear window, in which it stays under 1 just above the plasmon, is looked for only where the plasmon lies under 5 eV.", "At 633 nm, by axis, ε is −5.4 + 15i at 22° from a, −1.9 + 12i along b and 4.6 + 18i at 59° from c. Depending on the polarisation, the reflectance runs from 48 to 57%, a contrast of 8 points by the unrounded values.", "The absorption of a small sphere of it in water has no strong, clear peak between 0.5 and 5 eV, but rises to 53 μm² per μm³ by 5 eV. The sphere's plasmon needs ε₁ near −3.5 and a small ε₂.", "From 5.60 eV to 8 eV, the highest that is looked at, ε₁ is negative for one polarisation and positive for another, and that is the widest of several such stretches. But to count as hyperbolic it has to be larger in size than ε₂ in both, and no such range is 0.05 eV wide. Within that stretch it comes nearest at 7.44 eV, where ε is −1.1 + 5.3i at 24° from c and 1.3 + 6.0i along b."]}, "run_times": {"this_property": ["Our DFT code, r²SCAN single point with independent-particle optics (10 atoms, 567 k-points, 69 empty bands, k·p interpolation between the k-points): 5.6 min on 16 vCPUs (AMD EPYC)."]}}